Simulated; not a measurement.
{"formula": "BaHg6", "space_group": "Pnma", "property": "electric field gradients and quadrupole couplings", "method": {"name": "r²SCAN", "program": "dft", "known_error": "These runs use's own PAW data, which differ from the ground state's."}, "notes": ["The gradients are for atoms at rest. Vzz is the tensor's principal value of largest size. A coupling is the size of eQVzz/h, for the isotope's tabulated quadrupole moment Q (Stone, IAEA, INDC(NDS)-0833, 2021). A site's number counts its element's sites in the structure's order.", "Spin–orbit coupling is left out, which can move the gradients at and beside Hg. In our tests it moved some heavy elements' by next to nothing, and Bi's in Bi₂Se₃ by over half."], "caution": "Some of these results are doubtful; see the notes after them.", "values": {"sites": {"Ba": {"Vzz_1e21_V_per_m2": 3.69, "asymmetry": 0.35, "isotope": "137Ba", "quadrupole_coupling_size_MHz": 21.1, "highest_NQR_line_MHz": 10.8}, "Hg1": {"Vzz_1e21_V_per_m2": -12.8, "asymmetry": 0.03, "Vzz_axis": "at 37° to its shortest bond (to Hg)", "isotope": "201Hg", "quadrupole_coupling_size_MHz": 120, "highest_NQR_line_MHz": 59.9}, "Hg2": {"Vzz_1e21_V_per_m2": -9.77, "asymmetry": 0.81, "Vzz_axis": "at 36° to its shortest bond (to Hg)", "isotope": "201Hg", "quadrupole_coupling_size_MHz": 91.4, "highest_NQR_line_MHz": 50.5}, "Hg3": {"Vzz_1e21_V_per_m2": -5.24, "asymmetry": 0.99, "isotope": "201Hg", "quadrupole_coupling_size_MHz": 49.0, "highest_NQR_line_MHz": 28.2}, "Hg4": {"Vzz_1e21_V_per_m2": -11.1, "asymmetry": 0.68, "Vzz_axis": "at 21° to its shortest bond (to Hg)", "isotope": "201Hg", "quadrupole_coupling_size_MHz": 103, "highest_NQR_line_MHz": 55.5}, "Hg5": {"Vzz_1e21_V_per_m2": 11.6, "asymmetry": 0.88, "Vzz_axis": "along b", "isotope": "201Hg", "quadrupole_coupling_size_MHz": 108, "highest_NQR_line_MHz": 60.7}, "Hg6": {"Vzz_1e21_V_per_m2": -12.3, "asymmetry": 0.97, "isotope": "201Hg", "quadrupole_coupling_size_MHz": 115, "highest_NQR_line_MHz": 66.0}}}, "structure": {"cell": {"a": 13.733, "b": 5.393, "c": 10.491}, "sites": [["Ba", "4c", 0.1835, 0.25, 0.1275], ["Hg", "4c", 0.1582, 0.25, 0.488], ["Hg", "4c", 0.1863, 0.25, 0.7641], ["Hg", "4c", 0.3655, 0.25, 0.386], ["Hg", "4c", 0.3981, 0.25, 0.857], ["Hg", "4c", 0.4585, 0.25, 0.1315], ["Hg", "4c", 0.4938, 0.25, 0.6073]], "relaxed_in": "r²SCAN", "starting_structure": "a calculated one from the Materials Project"}, "ground_state": {"method": "r²SCAN", "program": "dft", "energy_above_hull_meV_per_atom": 0, "magnetic_order": "none"}, "notes_on_the_results": {"notes": ["At Hg2, a coarser mesh of k-points changes the gradient by 6%.", "At Hg3, a coarser mesh of k-points changes the gradient by 15%.", "At Hg4, a coarser mesh of k-points changes the gradient by 6%.", "At Hg5, a coarser mesh of k-points changes the gradient by 7%.", "At Hg6, a coarser mesh of k-points changes the gradient by 7%.", "At Ba, a coarser mesh of k-points may change the gradient by up to a quarter, or by 0.04 × 10²¹ V/m² where it is small.", "We haven't compared a gradient at Hg1, Hg2, Hg3, Hg4, Hg5 and Hg6 with measurement, so the known error doesn't cover it.", "Where the asymmetry is near 1, Vzz's sign and axis say little."]}, "run_times": {"this_property": ["r²SCAN single point with electric field gradients (28 atoms, 144 k-points): 35 s on 16 vCPUs (Intel Xeon).", "r²SCAN single point with electric field gradients on a coarser k-mesh as a check (28 atoms, 72 k-points): 95 s on 4 vCPUs (Intel Xeon).", "Together these used 16 vCPU-minutes."]}}